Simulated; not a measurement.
{"formula": "Sc6CoTe2", "space_group": "P-62m", "property": "relaxed structure and formation energy", "method": {"name": "r²SCAN", "program": "dft", "known_error": "On magnetic metals in our tests, it missed measured formation enthalpies by 0.08 eV per atom and volumes by 2% on average. Its competing phases and elements may have used one too. Put on one zero, their energies agreed within 0.13 meV per atom in nine of ten, but about one magnetic run in fifty ended in another state."}, "notes": ["A learned potential took the relaxation's first steps, and DFT finished it. No distortion of lower symmetry was looked for, except any that an order of spins or orbitals brings, so the crystal may be unstable against one.", "The values with spin–orbit coupling rest on a further run, with no atom moved and the spins started along c. All the others leave it out.", "The hull is built from a list of measured and predicted phases of these elements, in the same method. Most of those were relaxed by a learned potential and then loosely by DFT, which in a few left the potential's cell as it was.", "In our tests the cohesive energies of 22 transition metals missed by 0.4 eV per atom on average, and a compound carries its elements' errors in proportion.", "The states at the Fermi level are averaged over about 0.1 eV.", "A label such as Sc1 counts that element's sites, in the structure's order.", "The formation energy is relative to hcp Sc (ferromagnetic in r²SCAN, unlike the real metal; the moments lower that metal by about 40 meV per Sc atom), ferromagnetic fcc Co (lower in r²SCAN than its usual form) and trigonal Te.", "Our list of phases has no other structure of this formula, so none was compared.", "The relaxed crystal is itself among the listed phases, one from the Materials Project.", "r²SCAN can give a metal moments that are too large, or that the real one lacks, and can choose the wrong order."], "caution": "Some of these results are doubtful; see the notes after them.", "structure": {"cell": {"a": 7.714, "c": 3.793}, "sites": [["Sc", "3f", 0.3906, 0, 0], ["Sc", "3g", 0.7663, 0, 0.5], ["Co", "1a", 0, 0, 0], ["Te", "2d", "1/3", "2/3", 0.5]], "relaxed_in": "r²SCAN", "before_relaxation": {"source": "a calculated one from the Materials Project", "space_group": "P-62m", "cell": {"a": 7.729, "c": 3.785}, "sites": [["Sc", "3f", 0.3883, 0, 0], ["Sc", "3g", 0.7663, 0, 0.5], ["Co", "1a", 0, 0, 0], ["Te", "2d", "1/3", "2/3", 0.5]]}}, "values": {"formation_energy_eV_per_atom": -0.693, "energy_above_hull_meV_per_atom": 0, "cohesive_energy_eV_per_atom": 4.41, "band_gap_eV": 0.0, "states_at_fermi_level_per_eV_per_atom": 0.68, "unenhanced_sommerfeld_coefficient_mJ_per_K2_per_mol_of_atoms": 1.61, "density_g_per_cm3": 4.96, "volume_Å3_per_atom": 21.72, "magnetic_order": "antiferromagnetic", "kind_of_order_is_decided_in_this_method": true, "net_moment_μB_per_formula_unit": 0.0, "formation_energy_with_spin_orbit_eV_per_atom": -0.688, "band_gap_with_spin_orbit_eV": 0.0, "states_at_fermi_level_with_spin_orbit_per_eV_per_atom": 0.69, "dimensions_of_bonding": 3, "is_polar": false, "nearest_neighbours_Å": {"Sc–Co": 2.62, "Sc–Te": 3.03}, "neighbours": {"Sc1": "1 Co at 3.01 Å, 4 Te at 3.04 Å and 6 Sc (4 at 3.24 and 2 at 3.46 Å)", "Sc2": "2 Co at 2.62 Å (93° apart), 2 Te at 3.03 Å and 8 Sc (2 at 3.12, 4 at 3.24 and 2 at 3.46 Å)", "Co": "9 Sc (6 at 2.62 and 3 at 3.01 Å) [tricapped trigonal prism]", "Te": "9 Sc (3 at 3.03 and 6 at 3.04 Å)"}, "shortest_distances_of_other_pairs_Å": {"Co–Co": 3.79}, "lowest_mixture_of_other_formulas": [{"formula": "Sc8Te3", "space_group": "C2/m", "share_of_atoms": 0.611, "formation_energy_eV_per_atom": -0.761, "structure_is_from": "the Materials Project"}, {"formula": "ScCo", "space_group": "Pm-3m", "share_of_atoms": 0.222, "formation_energy_eV_per_atom": -0.295, "structure_is_from": "the Materials Project"}, {"formula": "Sc2Te", "space_group": "Pnma", "share_of_atoms": 0.167, "formation_energy_eV_per_atom": -0.924, "structure_is_from": "the Materials Project"}], "energy_above_that_mixture_meV_per_atom": -8}, "notes_on_the_results": {"notes": ["Through its 4 Te, Sc1 shares edges with 8 Sc, and corners with 16 Sc (Sc–Te–Sc 64 to 141°). Through its 2 Te, Sc2 shares edges with 2 Sc, and corners with 12 Sc (Sc–Te–Sc 64 to 141°). That count leaves out Co.", "In its magnetic order, a distortion shifts atoms by up to 0.07 Å, which is averaged out in the structure that is given."]}, "run_times": {"relaxation_and_ground_state": ["The learned potential PET-OMat, first guess at the structure, which DFT may not use (9 atoms): 10 s on 4 vCPUs (AMD EPYC).", "r²SCAN single point, 7 runs (9 atoms): from 18 s (275 k-points, light settings) to 84 s (637 k-points, spin-polarised) on 4 vCPUs (AMD EPYC), summing to 4.9 min.", "r²SCAN single point, 6 runs (spin-polarised): from 34 s (9 atoms, 768 k-points) to 3.6 min (36 atoms, 192 k-points) on 16 vCPUs (AMD EPYC), summing to 8.7 min.", "r²SCAN relaxation, 2 runs (spin-polarised): 37 s (9 atoms, 250 k-points, 6 steps) and 3.8 min (36 atoms, 75 k-points, 9 steps) on 16 vCPUs (AMD EPYC).", "r²SCAN single point, 2 runs (18 atoms, spin-polarised, light settings): 40 s (150 k-points) and 52 s (216 k-points) on 16 vCPUs (AMD EPYC).", "r²SCAN single point with band energies (36 atoms, 192 k-points, bands at 56 k-points, spin-polarised): 5.0 min on 16 vCPUs (AMD EPYC).", "r²SCAN single point with density of states (36 atoms, 32 k-points, 256-point k-mesh for the density of states, spin-polarised): 90 s on 16 vCPUs (AMD EPYC).", "r²SCAN+SOC single point with density of states (36 atoms, 32 k-points, 256-point k-mesh for the density of states): 50 min on 16 vCPUs (AMD EPYC).", "Together these used 19 vCPU-hours."]}}